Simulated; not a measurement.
{"formula": "ScMgPdZn", "space_group": "F-43m", "property": "plasma frequency and Fermi velocity", "method": {"name": "r²SCAN", "program": "The DFT code and BoltzTraP2 26.3.1", "known_error": "In our tests on 28 metals, its plasma frequencies missed the measured ones by 13% in the median and were mostly too high, most of all in the magnets Fe and FeSn, at 1.7 and 2.6 times the measured."}, "notes": ["BoltzTraP2 interpolated the bands from 256 irreducible k-points. The sums over the Fermi surface are at 300 K, without spin–orbit coupling. The plasma frequency is Drude's, unscreened. All electrons are taken to have one mean free path λ, which isn't calculated. Correlations that make electrons heavier are left out."], "structure": {"cell": {"a": 6.503}, "sites": [["Sc", "4a", 0, 0, 0], ["Mg", "4b", 0.5, 0.5, 0.5], ["Pd", "4c", 0.25, 0.25, 0.25], ["Zn", "4d", 0.75, 0.75, 0.75]], "relaxed_in": "r²SCAN", "starting_structure": "a calculated one from the Open Quantum Materials Database"}, "values": {"plasma_frequency_eV": 5.93, "rms_fermi_velocity_1e5_m_per_s": 6.64, "resistivity_times_mean_free_path_1e-16_ohm_m2": 9.6}, "ground_state": {"method": "r²SCAN", "program": "dft", "energy_above_hull_meV_per_atom": 18, "magnetic_order": "none"}, "notes_on_the_results": {"notes": ["On their own k-mesh, these sums have 0.52 states per eV and atom at the Fermi level."]}, "run_times": {"this_property": ["r²SCAN single point with band energies, 5 runs (4 atoms, 9×9×9 k-mesh): from 6 s (bands at 45 k-points) to 15 s (bands at 320 k-points) on 4 vCPUs (AMD EPYC), summing to 52 s.", "BoltzTraP2, band interpolation and Boltzmann transport, 3 runs (4 atoms, 4 bands): from 9 s (45 irreducible k-points) to 10 s (256 irreducible k-points) on 4 vCPUs (AMD EPYC), summing to 28 s.", "Together these used 5.3 vCPU-minutes."]}}